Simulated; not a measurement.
{"formula": "Mo2CrGa", "space_group": "Ama2", "property": "orbital make-up of the electronic states", "method": {"name": "r²SCAN, with Löwdin's projections of the states", "program": "our DFT code", "known_error": "In our tests on 61 crystals, our DFT code and VASP agreed within 0.05 eV on a centre and 1 point on a share nine times in ten, but another choice of orbitals often changes a share by 10 to 60% of itself, and typically moves a centre by 0.1 eV, or by 0.3 for an early metal's d and 0.7 for a metal's p."}, "notes": ["Our DFT code projects the states on free atoms' orbitals, made orthogonal by Löwdin's method, and our own script averages over energy, so counts and shares are approximate.", "A shell's centre is the mean energy of the middle 80% of its filled states, over all its element's atoms, and its marks are the means around their 10% and 90% points. Its count includes its share of the bonds, so a formally empty shell has one too.", "Energies are from the Fermi level, and states are counted down to −17 eV. A shell may have gaps between its marks, so its centre is a mean and needn't be a level. Weight in a distant band can pull a mark far out, and the centre too.", "Densities of states are of both spins, and are converged to about 5%, except beside narrow peaks and in dips. Those at the Fermi level are averaged over about 0.1 eV, so beside a steep edge they take in its tail.", "The rest of the states lies in shells that aren't named, such as most elements' outer s, or in no orbital, as between the atoms. Most metals' empty p shells aren't projected on, so their neighbours' counts and shares take in part of that weight.", "The remaining notes are on the crystal's structure and ground state.", "r²SCAN puts the magnetic metals Cr, Fe and Co too low in energy beside many of their compounds, so one that has been made can seem unstable, most of all where that element is among its competing phases.", "r²SCAN can give a metal moments that are too large, or that the real one lacks, and can choose the wrong order."], "structure": {"cell": {"a": 4.904, "b": 6.813, "c": 6.858}, "sites": [["Mo", "4a", 0, 0, 0], ["Mo", "4b", 0.25, 0.1242, 0.3696], ["Cr", "4b", 0.25, 0.3735, 0.118], ["Ga", "4b", 0.25, 0.2422, 0.7465]], "relaxed_in": "r²SCAN", "starting_structure": "a calculated one from the Open Quantum Materials Database"}, "values": {"filled_shells": {"Mo 4d": {"electrons_per_atom": 5.3, "centre_eV": -2.64, "lower_mark_eV": -5.0, "upper_mark_eV": -0.8}, "Cr 3d": {"electrons_per_atom": 5.1, "centre_eV": -2.11, "lower_mark_eV": -4.0, "upper_mark_eV": -0.6}, "Ga 4s": {"electrons_per_atom": 1.0, "centre_eV": -7.68, "lower_mark_eV": -8.7, "upper_mark_eV": -3.8}, "Ga 4p": {"electrons_per_atom": 2.4, "centre_eV": -3.4, "lower_mark_eV": -5.3, "upper_mark_eV": -1.1}}, "states_at_the_fermi_level_per_eV_per_atom": 0.57, "mean_states_per_eV_per_atom_in_ranges_from_the_fermi_level": {"−1.5 to 0 eV": 0.9, "−0.3 to 0 eV": 0.52, "0 to 0.3 eV": 0.53, "0 to 1.5 eV": 0.7}, "shares_at_the_fermi_level_percent": {"Mo 4d": 53, "Cr 3d": 36, "Ga 4p": 7, "Ga 4s": 1, "the rest": 4}, "states_at_the_fermi_level_per_eV_per_atom_of_its_element": {"Mo 4d": 0.59, "Cr 3d": 0.81, "Ga 4s": 0.013, "Ga 4p": 0.15}}, "ground_state": {"method": "r²SCAN", "program": "our DFT code", "energy_above_hull_meV_per_atom": 99, "magnetic_order": "antiferromagnetic"}, "notes_on_the_results": {"notes": ["Within 1.5 eV of the Fermi level the density of states, per eV and atom and averaged over about 0.1 eV, is highest (1.48) at −1.05 eV. It stays above half of that from −1.68 to −0.68 eV, which reaches beyond those 1.5 eV. Within 1.5 eV of the Fermi level it is lowest (0.49) at +0.25 eV."]}, "run_times": {"this_property": ["Our DFT code, r²SCAN single point with density of states (8 atoms, 448 k-points, 14×14×14 k-mesh for the density of states, spin-polarised): 2.8 min on 16 vCPUs (AMD EPYC)."]}}